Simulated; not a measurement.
{"formula": "RuGe", "space_group": "P2_13", "property": "phonon-limited carrier mobility", "of": {"carriers": "holes"}, "method": {"name": "An attempt at the iterated Boltzmann equation with all phonons and electron–phonon matrix elements in PBEsol at the structure given, dipoles and quadrupoles included, on bands that our own script fitted to HSE06's, with spin–orbit coupling in the bands but not in the permittivities", "program": "ABINIT 10.8.3, and our DFT code for HSE06's bands"}, "notes": ["The remaining notes are on the crystal's structure and ground state.", "In an intermetallic compound, boride, carbide or silicide of a transition metal, the gap in r²SCAN can be too wide as well as too narrow."], "caution": "Some of these results are doubtful; see the notes after them.", "structure": {"cell": {"a": 4.854}, "sites": [["Ru", "4a", 0.3727, 0.3727, 0.3727], ["Ge", "4a", 0.6639, 0.6639, 0.6639]], "relaxed_in": "r²SCAN", "starting_structure": "a calculated one from the Materials Project"}, "values": {"drift_mobility_300K_cm2_per_V_s": null}, "ground_state": {"method": "r²SCAN", "program": "our DFT code", "energy_above_hull_meV_per_atom": 7, "magnetic_order": "none"}, "notes_on_the_results": {"notes": ["No value is given, since our fit of PBEsol's bands to HSE06's misses some of HSE06's levels near the edge by too much. The valleys that are named are PBEsol's, so their places and number may be wrong, above all if it inverts the bands.", "The run's numbers follow all the same, and may be far off. Its mobility at 300 K came out at 45 cm²/(V s).", "The holes lie in six valleys near k = (0.21, 0, 0) in the cell's reciprocal vectors. The band's next maximum is 0.25 eV further from the gap, in three valleys at X. The valleys' places and number are PBEsol's.", "Averaged over the holes at 300 K, their conductivity mass is 1.57 mₑ and their density-of-states mass, for all the valleys together, 4.10 mₑ. The mobility and that conductivity mass imply that they lose their momentum every 40 fs.", "With PBEsol's gap widened by 0.47 eV, and without spin–orbit coupling, the electronic permittivity is 36.5 and the static one 55.4. The difference between their inverses, 0.0094, and the polar phonons' energy set how strongly those of long wavelength scatter. The highest phonon has 39 meV. At shorter wavelengths the scattering keeps more of PBEsol's own screening.", "With a third as many wavevectors for the carriers, the mobility is 16% higher, so a finer mesh would probably lower it further.", "The remaining notes are on the crystal's structure and ground state.", "Learned potentials relaxed some other structures of this formula and put them higher, and DFT didn't calculate them, so one may still be lower."], "on_the_method": {"known_error": "It leaves out defects, dopants, polarons and two-phonon scattering, and our tests, in which ten mobilities came out 0.7 to 3.2 times those measured, had no run that failed a check, as this one did."}}, "run_times": {"this_property": ["ABINIT, PBEsol search for band valleys with its ground state (8 atoms, bands with spin–orbit coupling): 30 min on 32 vCPUs (AMD EPYC).", "ABINIT, PBEsol DFPT electron–phonon coupling with its ground state and iterative Boltzmann mobilities (8 atoms, 4×4×4 q-mesh, k-meshes up to 20×20×20 near the band edge, bands with spin–orbit coupling): 4.9 h on 60 vCPUs (Intel Xeon)."]}}